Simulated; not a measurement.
{"material": "MoPt₂Si₃ on CdZnTe₂(110)", "family": "metallic compounds on III–V and II–VI semiconductors", "design": {"semiconductor": "CdZnTe2", "face": "(110)", "contact": "MoPt2Si3"}, "name": "MoPt₂Si₃ on CdZnTe₂(110)", "semiconductor": "CdZnTe2", "semiconductor_face": "(110)", "contact": "MoPt2Si3", "contact_structure": "relaxed from COD 1563776", "contact_space_group": "Pmc2_1", "spin": "none, so any magnetic order is left out", "terminating_element": null, "segregated_element": null, "method": "Periodic cells of alternating semiconductor and contact, each with two interfaces and its own orientation of the contact, which takes the strain. The learned potential PET-MAD chose each cell's endings and arrangement. Our DFT code then relaxed all but the semiconductor's middle in r²SCAN (PAW, 480 eV). A barrier joins r²SCAN's Fermi level to the bulk's HSE06 band edges through the electrostatic potential in that middle, with spin–orbit coupling in the valence edge. It and the interface energy are means of the cell's two interfaces. The interface energy is against the bulk semiconductor and the strained contact, whose strain energy is the learned potential's, at the chemical potentials given, which are in the middle of any range that is left free, and against the pure element for any added atoms. That with no reservoir has each cell at the potentials that favour it least, of those that the two crystals allow with the difference between the two mixed elements held as given. A relaxation has settled once its forces are under 0.12 eV/Å and the next step promises under 0.03 eV, or once they are under 0.35 eV/Å and two steps have gained under 0.03 eV.", "check_against_measurements": {"summary": "This method failed its comparison with measurements on such contacts. Against 47 published barriers of cleanly laid contacts on III–V crystals, nearly all pure metals and two on an antimony-covered face, it was 0.30 eV off (root mean square), and 0.19 eV too low on average. The difference between two contacts on one crystal was 0.22 eV off, which is worse than the 0.17 eV of predicting none, though the difference between two semiconductors under one metal did beat that. These compounds, the ordered alloys and interface energies are unchecked. So these values are this method's, and aren't known to be a real contact's.", "properties": {}}, "notes": ["every interface is clean and at 0 K; the search lets the outer 3 to 4 Å of each crystal mix, which for a reactive metal can take up most or all of the contact, as that may be only 11 Å thick", "the search is short and can miss the lowest arrangement, and the barriers have no image lowering or band bending", "the k-mesh is shifted to leave out the zone's centre, so states at a band's very edge aren't sampled; a negative barrier means that the Fermi level lies in the band, and its size is rough", "VASP supplied the band edges' small steps from the k-mesh to the true extrema, and the spin–orbit shift", "the two mixed elements' chemical potentials differ as the energies of formation of CdTe and ZnTe do, or as nearly as the contact allows", "CdZnTe₂ is an ordered crystal, which stands for the alloy with equal parts", "a parent compound's calculated gap is 0.2 to 0.4 eV too narrow, so this crystal's is probably narrower than the real alloy's", "the comparison with measurements above has no II–VI crystal; in a separate one, electron barriers on ZnS, ZnTe and CdTe were nearly 0.4 eV too low"], "electron_barrier_eV": 0.7, "hole_barrier_eV": 0.77, "hse06_band_gap_eV": 1.48, "interface_energy_J_per_m2": 0.77, "interface_energy_with_no_reservoir_J_per_m2": 2.41, "values_are": "means over the cells", "cells_without_a_result": 0, "barrier_standard_error_eV": 0.14, "barrier_standard_error_is": "from these cells' scatter", "chemical_potentials_against_the_elements_eV": {"Cd": -0.56, "Zn": -0.56, "Te": -0.56, "Mo": -1.29, "Pt": -0.65, "Si": -0.43}, "cells": [{"contact_face": "(010)", "contact_strains_percent": [5.0, -5.7], "area_angstrom2": 57.0, "formula": "Cd14Mo6Pt26Si30Te26Zn12", "electron_barrier_eV": 0.56, "hole_barrier_eV": 0.92, "interface_energy_J_per_m2": 0.63, "rough_electron_barriers_at_the_semiconductors_upper_and_lower_faces_from_the_field_in_its_middle_eV": [0.45, 0.67], "k_mesh": [4, 4, 1], "largest_force_eV_per_angstrom": 0.039, "relaxation_settled": true, "thickest_mixed_layer_angstrom": 0.0, "contact_atoms": 62, "contact_atoms_over_3.6_angstrom_from_the_semiconductors": 45, "structure_from_the_learned_potential": {"lattice_angstrom": [[0.0, 6.376, 0.0], [-8.936, 0.0, 0.0], [-3.26, -0.477, 45.494]], "species": ["Pt", "Pt", "Pt", "Pt", "Pt", "Pt", "Si", "Si", "Si", "Si", "Si", "Si", "Pt", "Pt", "Pt", "Cd", "Cd", "Te", "Te", "Te", "Te", "Zn", "Zn", "Cd", "Cd", "Te", "Te", "Zn", "Te", "Zn", "Te", "Te", "Cd", "Te", "Cd", "Zn", "Te", "Zn", "Te", "Te", "Cd", "Te", "Cd", "Zn", "Te", "Zn", "Te", "Te", "Cd", "Te", "Cd", "Zn", "Te", "Zn", "Te", "Te", "Cd", "Te", "Cd", "Zn", "Te", "Te", "Zn", "Te", "Cd", "Cd", "Te", "Pt", "Pt", "Pt", "Pt", "Pt", "Si", "Si", "Si", "Si", "Si", "Si", "Pt", "Pt", "Pt", "Pt", "Pt", "Pt", "Si", "Si", "Si", "Si", "Si", "Si", "Pt", "Pt", "Pt", "Mo", "Mo", "Mo", "Si", "Si", "Si", "Si", "Si", "Si", "Mo", "Mo", "Mo", "Pt", "Pt", "Pt", "Si", "Si", "Si", "Si", "Si", "Si"], "cartesian_positions_angstrom": [[-1.344, 5.945, -19.276], [-7.226, 1.719, -19.096], [-4.272, 3.804, -19.101], [-0.053, 3.677, -18.727], [-6.033, 5.77, -18.66], [-3.078, 1.484, -18.59], [-8.347, 6.226, -17.909], [-2.234, 3.908, -17.706], [-5.3, 1.978, -17.638], [-2.202, 6.204, -16.921], [-8.225, 2.402, -16.867], [-5.282, 4.374, -16.839], [-7.545, 4.613, -16.277], [-4.425, 0.236, -16.266], [-0.247, 0.525, -15.808], [-2.285, 2.486, -15.215], [-6.149, 2.193, -14.97], [-4.26, 4.712, -14.302], [-0.28, 4.716, -14.209], [-2.276, 1.493, -12.414], [-6.696, 1.444, -12.34], [-0.032, 0.047, -12.191], [-4.462, 6.38, -12.108], [-2.22, 3.154, -10.121], [-6.716, 3.208, -10.089], [-0.016, 4.917, -10.0], [-4.456, 4.874, -9.971], [-4.47, 0.025, -7.781], [-6.711, 1.477, -7.844], [-8.943, 0.01, -7.785], [-2.236, 1.478, -7.84], [-4.468, 4.912, -5.585], [-6.702, 3.188, -5.585], [-8.936, 4.912, -5.585], [-2.234, 3.188, -5.585], [-4.468, 0.0, -3.351], [-6.702, 1.464, -3.351], [-8.936, 0.0, -3.351], [-2.234, 1.464, -3.351], [-4.468, 4.912, -1.117], [-6.702, 3.188, -1.117], [-8.936, 4.912, -1.117], [-2.234, 3.188, -1.117], [-4.468, 0.0, 1.117], [-6.702, 1.464, 1.117], [-8.936, 0.0, 1.117], [-2.234, 1.464, 1.117], [-4.468, 4.912, 3.351], [-6.702, 3.188, 3.351], [-8.936, 4.912, 3.351], [-2.234, 3.188, 3.351], [-4.468, 0.0, 5.585], [-6.702, 1.464, 5.585], [-8.936, 0.0, 5.585], [-2.234, 1.464, 5.585], [-4.477, 4.947, 7.89], [-6.654, 3.186, 7.801], [-8.92, 4.855, 7.734], [-2.268, 3.231, 7.777], [-0.013, 0.009, 9.852], [-2.201, 1.474, 10.009], [-6.714, 1.448, 10.036], [-4.439, 0.048, 10.134], [-0.003, 4.97, 12.096], [-7.286, 2.653, 12.496], [-2.19, 2.08, 12.758], [-4.346, 5.836, 12.878], [-2.026, 4.57, 14.014], [-7.69, 0.014, 14.064], [-4.648, 1.868, 14.123], [-6.097, 4.198, 14.528], [-0.252, 2.238, 14.662], [-0.898, 6.347, 15.14], [-6.781, 1.9, 15.234], [-3.861, 3.862, 15.288], [-1.253, 3.704, 16.174], [-7.087, 5.652, 16.214], [-3.998, 1.174, 16.248], [-7.69, 3.26, 17.027], [-4.756, 5.342, 17.052], [-1.703, 1.168, 17.066], [-0.199, 5.413, 17.532], [-6.157, 1.152, 17.574], [-3.213, 3.26, 17.582], [-5.722, 3.589, 18.488], [-2.714, 5.754, 18.435], [-8.655, 1.509, 18.488], [-5.21, 6.119, 19.396], [-2.221, 1.884, 19.403], [-8.189, 4.017, 19.38], [-4.656, 2.146, 19.997], [-1.671, 4.286, 19.974], [-7.631, 0.025, 20.0], [-6.165, 4.282, 21.001], [-3.178, 0.034, 20.978], [-0.192, 2.177, 20.998], [-3.669, 3.924, 21.323], [-0.687, 6.062, 21.328], [-6.649, 1.797, 21.343], [-5.155, 6.053, 22.57], [-2.182, 1.818, 22.553], [-8.129, 3.93, 22.58], [-7.654, 0.035, 22.926], [-4.693, 2.152, 22.913], [-1.684, 4.297, 22.884], [-6.133, 4.285, 23.911], [-3.131, 0.061, 23.892], [-0.175, 2.158, 23.908], [-3.702, 4.013, 24.458], [-0.741, 6.148, 24.517], [-6.703, 1.891, 24.558], [-7.251, 5.682, 25.446], [-4.293, 1.452, 25.444], [-1.278, 3.606, 25.382]]}, "structure_relaxed_in_r2scan": {"lattice_angstrom": [[0.0, 6.376, 0.0], [-8.936, 0.0, 0.0], [-3.328, -0.545, 45.513]], "species": ["Pt", "Pt", "Pt", "Pt", "Pt", "Pt", "Si", "Si", "Si", "Si", "Si", "Si", "Pt", "Pt", "Pt", "Cd", "Cd", "Te", "Te", "Te", "Te", "Zn", "Zn", "Cd", "Cd", "Te", "Te", "Zn", "Te", "Zn", "Te", "Te", "Cd", "Te", "Cd", "Zn", "Te", "Zn", "Te", "Te", "Cd", "Te", "Cd", "Zn", "Te", "Zn", "Te", "Te", "Cd", "Te", "Cd", "Zn", "Te", "Zn", "Te", "Te", "Cd", "Te", "Cd", "Zn", "Te", "Te", "Zn", "Te", "Cd", "Cd", "Te", "Pt", "Pt", "Pt", "Pt", "Pt", "Si", "Si", "Si", "Si", "Si", "Si", "Pt", "Pt", "Pt", "Pt", "Pt", "Pt", "Si", "Si", "Si", "Si", "Si", "Si", "Pt", "Pt", "Pt", "Mo", "Mo", "Mo", "Si", "Si", "Si", "Si", "Si", "Si", "Mo", "Mo", "Mo", "Pt", "Pt", "Pt", "Si", "Si", "Si", "Si", "Si", "Si"], "cartesian_positions_angstrom": [[-1.254, 6.008, -19.353], [-7.114, 1.809, -19.129], [-4.229, 3.832, -19.254], [-0.018, 3.704, -18.797], [-5.976, 5.807, -18.661], [-3.033, 1.523, -18.624], [-8.296, 6.394, -17.986], [-2.218, 4.006, -17.898], [-5.235, 2.103, -17.637], [-2.177, 6.223, -16.982], [-8.269, 2.505, -16.877], [-5.36, 4.381, -16.794], [-7.614, 4.734, -16.399], [-4.384, 0.317, -16.345], [-0.264, 0.627, -15.857], [-2.39, 2.426, -15.249], [-6.486, 1.552, -15.023], [-4.217, 4.754, -14.39], [-0.284, 4.779, -14.286], [-2.264, 1.47, -12.386], [-6.686, 1.405, -12.235], [-0.014, 0.009, -12.176], [-4.444, 6.365, -12.11], [-2.238, 3.122, -10.122], [-6.715, 3.234, -10.058], [-0.038, 4.885, -9.986], [-4.443, 4.863, -9.957], [-4.466, 0.024, -7.788], [-6.707, 1.471, -7.832], [-8.938, 0.006, -7.795], [-2.231, 1.467, -7.822], [-4.468, 4.912, -5.585], [-6.702, 3.188, -5.585], [-8.936, 4.912, -5.585], [-2.234, 3.188, -5.585], [-4.468, 0.0, -3.351], [-6.702, 1.464, -3.351], [-8.936, 0.0, -3.351], [-2.234, 1.464, -3.351], [-4.468, 4.912, -1.117], [-6.702, 3.188, -1.117], [-8.936, 4.912, -1.117], [-2.234, 3.188, -1.117], [-4.468, 0.0, 1.117], [-6.702, 1.464, 1.117], [-8.936, 0.0, 1.117], [-2.234, 1.464, 1.117], [-4.468, 4.912, 3.351], [-6.702, 3.188, 3.351], [-8.936, 4.912, 3.351], [-2.234, 3.188, 3.351], [-4.468, 0.0, 5.585], [-6.702, 1.464, 5.585], [-8.936, 0.0, 5.585], [-2.234, 1.464, 5.585], [-4.499, 4.959, 7.898], [-6.669, 3.186, 7.814], [-8.936, 4.855, 7.731], [-2.296, 3.23, 7.796], [-0.036, 0.024, 9.848], [-2.249, 1.456, 10.01], [-6.747, 1.482, 10.056], [-4.505, 0.033, 10.185], [-0.026, 4.976, 12.08], [-7.322, 2.688, 12.542], [-2.169, 2.126, 12.73], [-4.419, 5.783, 12.914], [-1.985, 4.545, 14.041], [-7.695, -0.008, 14.059], [-4.616, 1.89, 14.117], [-6.104, 4.196, 14.629], [-0.254, 2.211, 14.71], [-0.912, 6.333, 15.137], [-6.774, 1.873, 15.21], [-3.826, 3.884, 15.298], [-1.228, 3.72, 16.211], [-7.094, 5.703, 16.243], [-3.99, 1.161, 16.235], [-7.671, 3.23, 17.008], [-4.717, 5.33, 17.032], [-1.709, 1.121, 17.048], [-0.149, 5.412, 17.571], [-6.109, 1.15, 17.578], [-3.177, 3.25, 17.596], [-5.718, 3.605, 18.477], [-2.704, 5.738, 18.433], [-8.651, 1.518, 18.471], [-5.203, 6.11, 19.394], [-2.212, 1.891, 19.408], [-8.185, 4.025, 19.394], [-4.644, 2.132, 19.961], [-1.651, 4.279, 19.957], [-7.609, 0.028, 19.968], [-6.15, 4.261, 20.997], [-3.156, 0.016, 20.974], [-0.172, 2.158, 20.996], [-3.656, 3.905, 21.299], [-0.667, 6.054, 21.308], [-6.634, 1.782, 21.32], [-5.143, 6.037, 22.549], [-2.173, 1.81, 22.539], [-8.118, 3.919, 22.568], [-7.648, 0.018, 22.896], [-4.681, 2.133, 22.874], [-1.664, 4.291, 22.853], [-6.106, 4.292, 23.898], [-3.115, 0.055, 23.874], [-0.165, 2.159, 23.901], [-3.69, 4.021, 24.412], [-0.743, 6.156, 24.511], [-6.709, 1.89, 24.496], [-7.276, 5.652, 25.444], [-4.316, 1.431, 25.414], [-1.281, 3.603, 25.39]]}}, {"contact_face": "(010)", "contact_strains_percent": [5.0, -5.7], "area_angstrom2": 57.0, "formula": "Cd13Mo6Pt24Si31Te23Zn11", "electron_barrier_eV": 0.85, "hole_barrier_eV": 0.63, "interface_energy_J_per_m2": 0.9, "rough_electron_barriers_at_the_semiconductors_upper_and_lower_faces_from_the_field_in_its_middle_eV": [0.78, 0.91], "k_mesh": [4, 4, 1], "largest_force_eV_per_angstrom": 0.095, "relaxation_settled": true, "thickest_mixed_layer_angstrom": 0.0, "contact_atoms": 61, "contact_atoms_over_3.6_angstrom_from_the_semiconductors": 46, "structure_from_the_learned_potential": {"lattice_angstrom": [[0.0, 6.376, 0.0], [-8.936, 0.0, 0.0], [-1.992, 3.034, 42.104]], "species": ["Pt", "Pt", "Pt", "Pt", "Pt", "Pt", "Si", "Si", "Si", "Si", "Si", "Si", "Pt", "Pt", "Pt", "Zn", "Te", "Cd", "Te", "Cd", "Te", "Zn", "Te", "Zn", "Te", "Te", "Cd", "Te", "Cd", "Zn", "Te", "Zn", "Te", "Te", "Cd", "Te", "Cd", "Zn", "Te", "Zn", "Te", "Te", "Cd", "Te", "Cd", "Zn", "Te", "Zn", "Te", "Te", "Cd", "Te", "Cd", "Zn", "Zn", "Te", "Te", "Te", "Cd", "Te", "Cd", "Cd", "Pt", "Si", "Pt", "Pt", "Si", "Si", "Si", "Si", "Si", "Si", "Pt", "Pt", "Pt", "Pt", "Pt", "Pt", "Si", "Si", "Si", "Si", "Si", "Si", "Pt", "Pt", "Pt", "Mo", "Mo", "Mo", "Si", "Si", "Si", "Si", "Si", "Si", "Mo", "Mo", "Mo", "Pt", "Pt", "Pt", "Si", "Si", "Si", "Si", "Si", "Si"], "cartesian_positions_angstrom": [[-8.049, 2.09, -15.803], [-5.05, 4.313, -15.679], [-2.224, 6.305, -15.472], [-0.779, 4.08, -15.163], [-3.845, 2.012, -15.098], [-6.837, 6.178, -15.044], [-1.041, 1.68, -14.311], [-7.089, 3.731, -14.304], [-4.492, 6.174, -14.129], [-4.362, 3.725, -13.27], [-1.793, 5.402, -13.251], [-8.081, 0.775, -13.179], [-5.975, 1.884, -13.096], [-2.148, 3.127, -12.797], [-8.433, 4.9, -12.677], [-4.77, 0.136, -11.636], [-2.2, 0.864, -11.391], [-6.648, 2.644, -10.578], [-8.695, 4.664, -9.991], [-2.317, 3.562, -9.971], [-4.801, 4.786, -9.714], [-4.506, 0.094, -7.69], [-6.719, 1.518, -7.911], [-8.889, 0.014, -7.828], [-2.233, 1.496, -7.854], [-4.468, 4.912, -5.585], [-6.702, 3.188, -5.585], [-8.936, 4.912, -5.585], [-2.234, 3.188, -5.585], [-4.468, 0.0, -3.351], [-6.702, 1.464, -3.351], [-8.936, 0.0, -3.351], [-2.234, 1.464, -3.351], [-4.468, 4.912, -1.117], [-6.702, 3.188, -1.117], [-8.936, 4.912, -1.117], [-2.234, 3.188, -1.117], [-4.468, 0.0, 1.117], [-6.702, 1.464, 1.117], [-8.936, 0.0, 1.117], [-2.234, 1.464, 1.117], [-4.468, 4.912, 3.351], [-6.702, 3.188, 3.351], [-8.936, 4.912, 3.351], [-2.234, 3.188, 3.351], [-4.468, 0.0, 5.585], [-6.702, 1.464, 5.585], [-8.936, 0.0, 5.585], [-2.234, 1.464, 5.585], [-4.46, 4.836, 7.702], [-6.75, 3.193, 7.823], [-8.95, 4.938, 7.855], [-2.195, 3.149, 7.862], [-4.332, 0.013, 9.797], [-0.043, 0.003, 10.125], [-6.66, 1.414, 10.062], [-2.222, 1.531, 10.17], [-4.118, 4.782, 11.917], [-6.562, 3.243, 12.346], [-8.881, 4.908, 12.386], [-3.334, 2.114, 12.882], [-6.584, 0.162, 12.98], [-4.143, 6.108, 14.241], [-1.142, 2.047, 14.292], [-5.69, 2.13, 14.713], [-8.743, 6.29, 14.817], [-7.958, 2.31, 15.357], [-5.062, 4.281, 15.384], [-2.137, 0.034, 15.407], [-7.7, 4.718, 16.245], [-4.723, 0.578, 16.379], [-1.817, 2.757, 16.421], [-4.165, 2.954, 17.17], [-7.177, 0.834, 17.153], [-1.195, 5.087, 17.171], [-5.72, 5.06, 17.694], [-8.652, 2.971, 17.758], [-2.696, 0.826, 17.781], [-3.188, 4.725, 18.586], [-6.186, 2.588, 18.61], [-0.211, 0.488, 18.604], [-3.686, 2.224, 19.544], [-6.662, 0.094, 19.51], [-0.692, 4.361, 19.531], [-4.237, 6.184, 20.126], [-7.198, 4.073, 20.145], [-1.242, 1.952, 20.138], [-2.728, 4.059, 21.122], [-5.714, 1.921, 21.134], [-8.678, 6.187, 21.131], [-5.216, 4.416, 21.479], [-8.195, 2.3, 21.476], [-2.241, 0.171, 21.458], [-3.725, 2.289, 22.694], [-6.692, 0.172, 22.712], [-0.752, 4.426, 22.712], [-1.247, 1.927, 23.038], [-4.227, 6.167, 23.045], [-7.203, 4.044, 23.064], [-2.752, 4.055, 24.044], [-5.678, 1.968, 24.044], [-8.658, 6.213, 24.029], [-5.157, 4.339, 24.702], [-8.161, 2.216, 24.658], [-2.186, 0.097, 24.617], [-1.793, 2.541, 25.565], [-4.729, 0.418, 25.562], [-7.725, 4.641, 25.561]]}, "structure_relaxed_in_r2scan": {"lattice_angstrom": [[0.0, 6.376, 0.0], [-8.936, 0.0, 0.0], [-1.97, 3.027, 42.085]], "species": ["Pt", "Pt", "Pt", "Pt", "Pt", "Pt", "Si", "Si", "Si", "Si", "Si", "Si", "Pt", "Pt", "Pt", "Zn", "Te", "Cd", "Te", "Cd", "Te", "Zn", "Te", "Zn", "Te", "Te", "Cd", "Te", "Cd", "Zn", "Te", "Zn", "Te", "Te", "Cd", "Te", "Cd", "Zn", "Te", "Zn", "Te", "Te", "Cd", "Te", "Cd", "Zn", "Te", "Zn", "Te", "Te", "Cd", "Te", "Cd", "Zn", "Zn", "Te", "Te", "Te", "Cd", "Te", "Cd", "Cd", "Pt", "Si", "Pt", "Pt", "Si", "Si", "Si", "Si", "Si", "Si", "Pt", "Pt", "Pt", "Pt", "Pt", "Pt", "Si", "Si", "Si", "Si", "Si", "Si", "Pt", "Pt", "Pt", "Mo", "Mo", "Mo", "Si", "Si", "Si", "Si", "Si", "Si", "Mo", "Mo", "Mo", "Pt", "Pt", "Pt", "Si", "Si", "Si", "Si", "Si", "Si"], "cartesian_positions_angstrom": [[-8.127, 2.066, -15.822], [-5.124, 4.28, -15.729], [-2.281, 6.274, -15.442], [-0.778, 4.094, -15.142], [-3.884, 2.015, -15.097], [-6.791, 6.254, -15.077], [-1.05, 1.644, -14.282], [-7.096, 3.695, -14.348], [-4.516, 6.13, -14.13], [-4.368, 3.763, -13.25], [-1.721, 5.375, -13.207], [-8.034, 0.768, -13.204], [-5.954, 1.897, -13.074], [-2.175, 3.122, -12.828], [-8.366, 4.887, -12.697], [-4.834, 0.095, -11.634], [-2.253, 0.82, -11.437], [-6.581, 2.593, -10.54], [-8.631, 4.654, -9.996], [-2.3, 3.619, -10.042], [-4.8, 4.787, -9.671], [-4.469, 0.12, -7.683], [-6.706, 1.506, -7.868], [-8.89, 0.019, -7.829], [-2.208, 1.528, -7.881], [-4.468, 4.912, -5.585], [-6.702, 3.188, -5.585], [-8.936, 4.912, -5.585], [-2.234, 3.188, -5.585], [-4.468, 0.0, -3.351], [-6.702, 1.464, -3.351], [-8.936, 0.0, -3.351], [-2.234, 1.464, -3.351], [-4.468, 4.912, -1.117], [-6.702, 3.188, -1.117], [-8.936, 4.912, -1.117], [-2.234, 3.188, -1.117], [-4.468, 0.0, 1.117], [-6.702, 1.464, 1.117], [-8.936, 0.0, 1.117], [-2.234, 1.464, 1.117], [-4.468, 4.912, 3.351], [-6.702, 3.188, 3.351], [-8.936, 4.912, 3.351], [-2.234, 3.188, 3.351], [-4.468, 0.0, 5.585], [-6.702, 1.464, 5.585], [-8.936, 0.0, 5.585], [-2.234, 1.464, 5.585], [-4.454, 4.847, 7.708], [-6.75, 3.218, 7.8], [-8.952, 4.949, 7.86], [-2.193, 3.155, 7.857], [-4.331, 0.063, 9.776], [-0.03, 0.008, 10.142], [-6.654, 1.454, 10.043], [-2.206, 1.559, 10.177], [-4.109, 4.846, 11.902], [-6.504, 3.237, 12.348], [-8.859, 4.919, 12.402], [-3.352, 2.141, 12.912], [-6.554, 0.201, 13.007], [-4.107, 6.116, 14.281], [-1.124, 2.057, 14.291], [-5.671, 2.158, 14.766], [-8.7, 6.24, 14.806], [-7.954, 2.297, 15.346], [-4.91, 4.266, 15.393], [-2.094, 0.056, 15.427], [-7.773, 4.678, 16.302], [-4.729, 0.551, 16.405], [-1.814, 2.729, 16.441], [-4.14, 2.963, 17.207], [-7.168, 0.84, 17.135], [-1.209, 5.072, 17.182], [-5.756, 5.026, 17.675], [-8.695, 2.93, 17.82], [-2.736, 0.786, 17.82], [-3.186, 4.717, 18.603], [-6.186, 2.563, 18.596], [-0.215, 0.476, 18.593], [-3.682, 2.189, 19.572], [-6.662, 0.061, 19.513], [-0.698, 4.327, 19.559], [-4.263, 6.165, 20.123], [-7.218, 4.054, 20.119], [-1.27, 1.927, 20.131], [-2.748, 4.058, 21.136], [-5.722, 1.923, 21.142], [-8.686, 6.184, 21.137], [-5.232, 4.403, 21.467], [-8.208, 2.288, 21.465], [-2.251, 0.159, 21.452], [-3.74, 2.269, 22.683], [-6.702, 0.168, 22.71], [-0.77, 4.421, 22.713], [-1.262, 1.937, 23.021], [-4.239, 6.17, 23.031], [-7.211, 4.055, 23.029], [-2.797, 4.032, 24.046], [-5.685, 1.966, 24.06], [-8.678, 6.21, 24.028], [-5.167, 4.319, 24.693], [-8.146, 2.209, 24.609], [-2.186, 0.074, 24.588], [-1.794, 2.531, 25.563], [-4.723, 0.412, 25.582], [-7.721, 4.666, 25.541]]}}], "notes_on_the_results": {"notes": ["the search could add or remove atoms at the chemical potentials given, as if from a reservoir, and the interface energy includes what that gained; had the two crystals been their only source, with pure elements left over or the alloy's proportions shifted, the same cells would give 2.41 J/m², or less if those elements reacted in turn"]}, "run_times": ["structure search with the learned potential PET-MAD, 2 runs (108 to 114 atoms): 844 to 854 s each on 16 vCPUs (AMD EPYC).", "r²SCAN relaxation in our DFT code, 2 runs (108 to 114 atoms): 96 to 152 s each on 16 vCPUs (AMD EPYC).", "r²SCAN single point in our DFT code (114 atoms): 604 s on 16 vCPUs (AMD EPYC).", "r²SCAN single point in our DFT code (108 atoms): 213 s on 16 vCPUs (Intel Xeon)."]}